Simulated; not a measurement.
{"formula": "Sn3TeSe8", "space_group": "R-3m", "property": "phonon spectrum", "method": {"name": "harmonic phonons by finite displacements in r²SCAN+rVV10", "program": "The DFT code for the forces and phonopy 4.13 for the interpolation, with our own scripts for the force constants and sums", "known_error": "In our tests on crystals that r²SCAN makes metals without moments, the entropy at 298 K was typically 2% from the measured one and at worst 13% too low (13 crystals), the highest optical frequency at Γ, without any longitudinal shift, typically 4% and at worst 14% (14), and the zone's boundary wasn't tested."}, "notes": ["The force constants are from frozen waves at 4 distinct wavevectors, on a superlattice that is at least 15 Å across. The softest waves were calculated again with more k-points.", "The electrons are smeared by 0.15 eV, which weakens any anomaly that comes from the Fermi surface.", "The sums over the modes are given whether or not the crystal survives to each temperature, and leave out anharmonicity, thermal expansion and the electrons' part.", "The k-points can move a metal's low modes far: in our tests a denser mesh raised one by half in one metal, and made a large imaginary one real in another.", "An instability that the Fermi surface causes between the calculated wavevectors could be missed, as could a weak one to a uniform strain.", "The Debye temperature is that of a Debye spectrum with the same mean frequency, and can lie far from the usual one, which rests on the sound waves.", "The dispersion's lines are in the reciprocal axes of the conventional cell, and run from Γ up to the wave that doubles the primitive cell. A point with * is interpolated, which is least sure for the lowest branches, and can make a real mode imaginary.", "Wavevectors q are in the reciprocal axes of the conventional cell.", "The values leave out spin–orbit coupling."], "caution": "Some of these results are doubtful; see the notes after them.", "structure": {"cell": {"a": 7.705, "c": 18.905}, "sites": [["Sn", "9d", 0.5, 0, 0.5], ["Te", "3b", 0, 0, 0.5], ["Se", "6c", 0, 0, 0.2492], ["Se", "18h", 0.1618, 0.8382, 0.0815]], "relaxed_in": "r²SCAN+rVV10", "starting_structure": "a calculated one from the Alexandria database"}, "values": {"has_imaginary_modes": false, "highest_frequency_cm-1": 255, "optical_frequencies_at_gamma_cm-1": [55, 55, 57, 74, 74, 74, 99, 99, 103, 105, 105, 117, 131, 131, 134, 134, 138, 147, 147, 150, 150, 153, 160, 168, 168, 171, 171, 174, 183, 221, 221, 223, 248], "frequencies_at_zone_boundary_cm-1": {"q = (0, 0, 3/2)": [20, 20, 38, 63, 63, 63, 72, 72, 73, 95, 95, 109, 109, 114, 119, 132, 132, 135, 135, 146, 149, 149, 151, 152, 152, 157, 167, 167, 172, 172, 172, 181, 218, 218, 220, 255], "q = (1/2, 0, 1/2)": [36, 39, 48, 49, 53, 54, 79, 85, 88, 96, 99, 104, 111, 113, 114, 124, 140, 141, 141, 144, 146, 152, 158, 162, 163, 164, 168, 169, 181, 184, 187, 190, 192, 199, 220, 223], "q = (0, 1/2, 1)": [36, 39, 51, 56, 57, 59, 80, 83, 90, 93, 95, 100, 110, 119, 119, 120, 137, 143, 144, 144, 146, 151, 157, 161, 162, 165, 167, 169, 178, 183, 189, 194, 196, 201, 212, 212]}, "dispersion_cm-1": {"(ζ, 0, 0)": {"ζ = 0": [0, 0, 0, 55, 55, 57, 74, 74, 74, 99, 99, 103, 105, 105, 117, 131, 131, 134, 134, 138, 147, 147, 150, 150, 153, 160, 168, 168, 171, 171, 174, 183, 221, 221, 223, 248], "ζ = 3/4*": [27, 31, 52, 56, 57, 58, 68, 83, 85, 90, 99, 111, 111, 116, 119, 124, 127, 136, 137, 146, 149, 152, 156, 158, 160, 162, 166, 167, 170, 174, 176, 185, 208, 210, 223, 238], "ζ = 3/2": [36, 39, 51, 56, 57, 59, 80, 83, 90, 93, 95, 100, 110, 119, 119, 120, 137, 143, 144, 144, 146, 151, 157, 161, 162, 165, 167, 169, 178, 183, 189, 194, 196, 201, 212, 212]}, "(ζ, ζ, 0)": {"ζ = 0": [0, 0, 0, 55, 55, 57, 74, 74, 74, 99, 99, 103, 105, 105, 117, 131, 131, 134, 134, 138, 147, 147, 150, 150, 153, 160, 168, 168, 171, 171, 174, 183, 221, 221, 223, 248], "ζ = 1/3*": [36, 41, 42, 60, 62, 67, 67, 90, 97, 99, 100, 107, 109, 112, 112, 126, 131, 132, 141, 144, 147, 155, 159, 161, 161, 166, 169, 170, 186, 188, 195, 195, 196, 201, 205, 208], "ζ = 1/2": [36, 39, 51, 56, 57, 59, 80, 83, 90, 93, 95, 100, 110, 119, 119, 120, 137, 143, 144, 144, 146, 151, 157, 161, 162, 165, 167, 169, 178, 183, 189, 194, 196, 201, 212, 212]}, "(0, 0, ζ)": {"ζ = 0": [0, 0, 0, 55, 55, 57, 74, 74, 74, 99, 99, 103, 105, 105, 117, 131, 131, 134, 134, 138, 147, 147, 150, 150, 153, 160, 168, 168, 171, 171, 174, 183, 221, 221, 223, 248], "ζ = 3/4*": [14, 14, 27, 59, 59, 60, 73, 73, 73, 97, 97, 107, 107, 108, 118, 132, 132, 134, 134, 142, 149, 149, 150, 150, 152, 158, 167, 167, 172, 172, 173, 182, 219, 219, 221, 252], "ζ = 3/2": [20, 20, 38, 63, 63, 63, 72, 72, 73, 95, 95, 109, 109, 114, 119, 132, 132, 135, 135, 146, 149, 149, 151, 152, 152, 157, 167, 167, 172, 172, 172, 181, 218, 218, 220, 255]}}, "density_of_states": {"bin_width_cm-1": 20, "percent_of_modes": [1, 4, 9, 7, 9, 12, 9, 16, 17, 7, 7, 2, 0]}, "mean_frequency_cm-1": 131, "mean_frequency_by_element_cm-1": {"Sn": 125, "Te": 119, "Se": 134}, "debye_temperature_of_the_mean_frequency_K": 250, "widest_gap_cm-1": 0, "zero_point_energy_meV_per_atom": 24.3, "vibrational_free_energy_meV_per_atom": {"50 K": 23, "100 K": 18, "200 K": -7, "298 K": -43, "600 K": -197, "1000 K": -461}, "vibrational_entropy_J_per_K_mol_atoms": {"50 K": 5.8, "100 K": 15.7, "200 K": 30.3, "298 K": 39.7, "600 K": 56.8, "1000 K": 69.5}, "isochoric_heat_capacity_J_per_K_mol_atoms": {"50 K": 9.9, "100 K": 18.4, "200 K": 23.0, "298 K": 24.0, "600 K": 24.7, "1000 K": 24.9}, "isochoric_specific_heat_at_298_K_J_per_g_K": 0.258, "mean_on_site_force_constant_N_per_m": {"Sn": 137, "Te": 134, "Se": 94}, "rms_displacement_along_one_axis_at_298_K_Å": {"Sn": 0.115, "Te": 0.112, "Se": 0.116}, "rms_displacement_along_one_axis_at_0_K_Å": {"Sn": 0.04, "Te": 0.039, "Se": 0.045}, "rms_displacement_by_axis_at_298_K_Å": {"Sn": {"c": 0.146, "perpendicular to c": 0.096}, "Te": {"c": 0.141, "perpendicular to c": 0.093}, "Se": {"c": 0.123, "perpendicular to c": 0.112}}}, "ground_state": {"method": "r²SCAN+rVV10", "program": "dft", "energy_above_hull_meV_per_atom": 14, "magnetic_order": "none"}, "notes_on_the_results": {"notes": ["The zone's boundary is listed only where a wave doubles the cell. The softest mode there has 54% of its kinetic energy on Se, 34% on Sn and 12% on Te, and moves the atoms mostly perpendicular to c.", "The spectrum has no gap wider than 6 cm⁻¹.", "It's calculated as a metal, without LO–TO splitting, so if the real crystal has a gap, the top of each band of modes may be too low.", "The remaining notes are on the crystal's structure and ground state.", "The crystal's relaxation began in space group C2/m with 12 atoms in the primitive cell, and ended within 0.03 Å of the higher symmetry of space group R-3m.", "The ground state's bands, in r²SCAN+rVV10, touch or overlap only slightly, and that functional can close a real gap."]}, "run_times": {"this_property": ["r²SCAN+rVV10 single point (12 atoms, 6×6×6 k-mesh): 19 s on 4 vCPUs (AMD EPYC).", "r²SCAN+rVV10 single point, 47 runs: from 14 s (12 atoms, 8×8×8 k-mesh) to 1.8 min (24 atoms, 256 k-points) on 16 vCPUs (AMD EPYC), summing to 48 min.", "phonopy, phonon spectrum and thermal properties from given force constants (12 atoms): 2 s on 4 vCPUs (Intel Xeon).", "phonopy, phonon density of states from given force constants (12 atoms): 2 s on 4 vCPUs (Intel Xeon).", "phonopy, phonon dispersion from given force constants (12 atoms): 2 s on 4 vCPUs (Intel Xeon).", "Together these used 13 vCPU-hours."]}}